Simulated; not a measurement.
{"formula": "Ca5Ni2Sb", "space_group": "I4/mcm", "property": "plasma frequency and Fermi velocity", "method": {"name": "r²SCAN", "program": "The DFT code and BoltzTraP2 26.3.1", "known_error": "In our tests on 28 metals, its plasma frequencies missed the measured ones by 13% in the median and were mostly too high, most of all in the magnets Fe and FeSn, at 1.7 and 2.6 times the measured."}, "notes": ["BoltzTraP2 interpolated the bands from 66 irreducible k-points. The sums over the Fermi surface are at 300 K, without spin–orbit coupling. The plasma frequency is Drude's, unscreened. All electrons are taken to have one mean free path λ, which isn't calculated. Correlations that make electrons heavier are left out."], "values": {"plasma_frequency_eV": 2.13, "rms_fermi_velocity_1e5_m_per_s": 3.04, "resistivity_times_mean_free_path_1e-16_ohm_m2": 34.9, "lowest_plasma_frequency_eV": 1.26, "highest_plasma_frequency_eV": 2.46, "resistivity_times_mean_free_path_along_best_axis_1e-16_ohm_m2": 27.0, "resistivity_times_mean_free_path_along_worst_axis_1e-16_ohm_m2": 84.6}, "structure": {"cell": {"a": 7.636, "c": 14.828}, "sites": [["Ca", "4c", 0, 0, 0], ["Ca", "16l", 0.1755, 0.6755, 0.134], ["Ni", "8h", 0.395, 0.895, 0], ["Sb", "4a", 0, 0, 0.25]], "relaxed_in": "r²SCAN", "starting_structure": "a calculated one, made by putting other elements into a structure from the Materials Project or the Crystallography Open Database and relaxing it with the learned potential PET-OMat"}, "ground_state": {"method": "r²SCAN", "program": "dft", "energy_above_hull_meV_per_atom": 53, "magnetic_order": "none"}, "notes_on_the_results": {"notes": ["The plasma frequency is 2.46 eV in the ab plane and 1.26 along c, with a root mean square of 2.13. On their own k-mesh, these sums have 0.51 states per eV and atom at the Fermi level.", "The resistivity times λ is 27.0 × 10⁻¹⁶ Ω m² in the ab plane and 84.6 along c, with a harmonic mean of 34.9."]}, "run_times": {"this_property": ["r²SCAN single point with band energies, 3 runs (16 atoms, 5×5×5 k-mesh): from 10 s (bands at 27 k-points) to 41 s (bands at 320 k-points) on 16 vCPUs (AMD EPYC), summing to 70 s.", "BoltzTraP2, band interpolation and Boltzmann transport, 2 runs (16 atoms, 6 bands): 2 s (27 irreducible k-points) and 2 s (66 irreducible k-points) on 4 vCPUs (AMD EPYC).", "Together these used 19 vCPU-minutes."]}}